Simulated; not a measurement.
{"material": "Ni(001) on CaWO₄(001) (scheelite structure)", "family": "metal films on oxides and halides", "design": {"metal": "Ni(001)", "substrate": "CaWO4(001)"}, "interface": "Ni(001) on CaWO₄(001) (scheelite structure)", "metal_structure": "fcc", "model": "A clean film on a clean face, at 0 K. It is strained to a common cell with at least six of its atoms to a layer, and never to a smaller one or a multiple of that, even where the two lattices match, so it usually meets the face at many different sites. The work of adhesion is the work to part them, or twice the metal's surface energy if that is less. The contact angle follows from it by the Young–Dupré equation.", "method": "r²SCAN+rVV10 with PAW at 450 eV, in the DFT code. The learned potential PET-MAD searched for the face's reconstruction and the film's placing, and DFT relaxed the lowest that it found, with the ceramic's lower half held and the film's outer layers rigid. There is no dipole correction. Each material's crystal and surface energy, and an insulator's band edges, were calculated once beforehand, and aren't among this design's timed runs.", "check_against_measurements": {"summary": "The work of adhesion was compared with published wetting, mostly read at second hand (Harding 1970, Ogino 1973, Li 1992, Gladkikh 2015, and others). Nearly all is of liquid drops, whose works were divided by 0.78, the median ratio of the liquids' measured tensions to the calculated surface energies. On 46 pairs, changes were 0.73 J/m² off, against 0.84 for predicting none, but changes of substrate alone were no better than predicting none, and Fe, Co and Ni on silica came out about 1 J/m² too low. So the least change is supported only for a change of metal. A single contact angle, fitted to all pairs, does better, at 0.60. Pairs that reacted in the laboratory were left out, though some are allowed here, such as Ti on MgO. The angle was not scored, and the height and the barrier are unchecked. Three pairs that were found later, on Y₂O₃ and BaTiO₃, were missed by 0.4 to 0.6 J/m², and leave those figures nearly as they are. Only 16 of the listed crystals were compared, so the rest are unchecked, as are films of Sb, Bi and compounds.", "properties": {"work of adhesion": {"bar": "missed, with an error in a change of 0.73 J/m² where at most 0.45 was allowed, and 73% of signs right where 80% were needed", "least_change_taken_as_resolved": "0.8 J/m²"}}, "failed": {"a work of adhesion's change between two substrates": "an error in a change of 0.68 J/m², against a bar of 0.45 and 0.60 for predicting no change"}}, "warnings": ["The pair was screened for reactions by a potential with no spin, which can miss this metal's.", "There is no Hubbard U, and no spin unless the metal is a magnet, so electrons that pass to the oxide's cations are poorly described."], "work_of_adhesion_J_per_m2": 1.21, "work_to_part_J_per_m2": 1.21, "work_to_part_before_sides_relax_J_per_m2": 1.98, "work_to_part_by_PET_MAD_J_per_m2": 0.8, "given_back_as_sides_relax_J_per_m2": {"film": 0.1, "ceramic": 0.66}, "contact_angle_degrees": 126, "metal_surface_energy_J_per_m2": 2.91, "ceramic_surface_energy_mean_of_both_faces_J_per_m2": 0.75, "first_layer_above_highest_ceramic_atom_angstrom": 1.64, "first_layer_to_nearest_ceramic_atom": {"Ni–O": {"least_angstrom": 1.96, "mean_angstrom": 2.28, "film_atoms": 9, "film_atoms_near_the_least": 7, "near_means_within_angstrom": 0.35}, "Ni–Ca": {"least_angstrom": 2.92, "mean_angstrom": 3.48, "film_atoms": 9, "film_atoms_near_the_least": 2, "near_means_within_angstrom": 0.35}, "Ni–W": {"least_angstrom": 2.51, "mean_angstrom": 3.19, "film_atoms": 9, "film_atoms_near_the_least": 2, "near_means_within_angstrom": 0.35}}, "in_the_top_angstrom_of_a_cell_of_the_bare_face": "2 O", "area_angstrom2": 54.4, "film_principal_strains": [0.0033, 0.0033], "angle_as_laid_between_film_shortest_in_plane_bond_and_face_shortest_repeat_degrees": 45.0, "k_mesh": [4, 4, 1], "electron_barrier_with_HSE06_edges_eV": 1.42, "ceramic_HSE06_gap_on_its_mesh_eV": 5.69, "barrier_range_over_the_middle_atoms_eV": 0.42, "barrier_definition": "The bulk's HSE06 conduction edge, lined up on the electrostatic potential at the slab's middle atoms, less the slab's r²SCAN+rVV10 Fermi level. The range is the span of those atoms' line-ups. That span is between single sites of a thin, relaxed slab, and isn't the mean's error. In 173 test designs the innermost atoms alone moved the mean by at most about 0.25 eV.", "bulk_HSE06_and_r2SCAN_edges_seconds_on_16_CPUs": 57, "crystals": ["CaWO₄ is indexed in I41/a, with a = 5.217 Å, c = 11.261 Å, as DFT relaxed it. It started from the Crystallography Open Database's entry 9009627, which PET-MAD relaxed first."], "structure_relaxed_by_PET_MAD": {"cell_angstrom": [[5.217, 5.217, 0.0], [-5.217, 5.217, 0.0], [0.0, 0.0, 28.243]], "elements": ["O", "O", "O", "O", "Ca", "Ca", "W", "W", "O", "O", "O", "O", "O", "O", "O", "O", "Ca", "Ca", "W", "W", "O", "O", "O", "O", "O", "O", "O", "O", "Ca", "Ca", "W", "W", "O", "O", "O", "O", "O", "O", "O", "O", "Ca", "Ca", "W", "W", "O", "O", "O", "O", "Ni", "Ni", "Ni", "Ni", "Ni", "Ni", "Ni", "Ni", "Ni", "Ni", "Ni", "Ni", "Ni", "Ni", "Ni", "Ni", "Ni", "Ni", "Ni", "Ni", "Ni", "Ni", "Ni", "Ni", "Ni", "Ni", "Ni", "Ni", "Ni", "Ni", "Ni", "Ni", "Ni", "Ni", "Ni", "Ni"], "positions_angstrom": [[-1.148, 6.101, 5.5], [4.069, 6.101, 5.5], [1.153, 4.341, 5.501], [-4.063, 4.341, 5.501], [2.61, 2.612, 6.505], [-2.606, 2.612, 6.505], [0.002, 0.004, 6.503], [0.002, 5.221, 6.503], [-0.913, 9.147, 7.402], [-0.913, 3.931, 7.402], [0.915, 1.295, 7.402], [0.915, 6.512, 7.402], [-1.743, 6.466, 8.287], [3.473, 6.466, 8.287], [1.745, 3.975, 8.285], [-3.472, 3.975, 8.285], [0.001, 2.611, 9.237], [0.001, 7.827, 9.237], [-2.607, 5.219, 9.245], [2.61, 5.219, 9.245], [3.867, 4.403, 10.221], [-1.349, 4.403, 10.221], [-3.867, 6.03, 10.221], [1.349, 6.03, 10.221], [1.304, 3.427, 11.156], [1.293, 8.64, 11.162], [-1.301, 7.009, 11.156], [-1.288, 1.796, 11.163], [0.004, 0.003, 12.108], [0.003, 5.22, 12.115], [2.612, 2.614, 12.058], [-2.603, 2.615, 12.054], [-3.387, 6.565, 13.04], [1.846, 6.565, 13.044], [3.397, 3.883, 13.038], [-1.834, 3.882, 13.042], [0.766, 3.888, 14.222], [0.725, 9.13, 14.282], [-0.75, 6.556, 14.217], [-0.709, 1.318, 14.296], [-2.627, 5.227, 14.814], [2.639, 5.216, 14.815], [0.029, 2.632, 15.258], [-0.01, 7.813, 15.247], [1.525, 1.761, 16.005], [1.503, 6.931, 15.927], [-1.495, 8.699, 15.998], [-1.476, 3.532, 15.932], [-2.598, 13.062, 17.404], [-0.838, 11.313, 17.696], [-4.35, 14.819, 17.695], [-4.327, 11.256, 17.502], [-2.538, 9.587, 17.603], [-6.036, 13.045, 17.582], [-0.866, 14.871, 17.501], [0.849, 13.087, 17.585], [-2.651, 16.545, 17.594], [-2.591, 14.799, 19.272], [-0.882, 13.093, 19.272], [0.881, 11.344, 19.339], [-4.311, 13.039, 19.27], [-2.6, 11.333, 19.273], [-0.853, 9.571, 19.339], [-6.077, 11.314, 19.245], [-4.332, 9.6, 19.247], [-2.594, 7.849, 19.32], [-2.594, 13.065, 21.01], [-0.856, 11.326, 21.01], [-4.333, 14.804, 21.01], [-4.333, 11.326, 21.01], [-2.594, 9.587, 21.01], [-6.072, 13.065, 21.01], [-0.856, 14.804, 21.01], [0.883, 13.065, 21.01], [-2.594, 16.543, 21.01], [-2.594, 14.804, 22.743], [-0.856, 13.065, 22.743], [0.883, 11.326, 22.743], [-4.333, 13.065, 22.743], [-2.594, 11.326, 22.743], [-0.856, 9.588, 22.743], [-6.072, 11.326, 22.743], [-4.333, 9.588, 22.743], [-2.594, 7.849, 22.743]]}, "structure_relaxed_by_DFT": {"cell_angstrom": [[5.217, 5.217, 0.0], [-5.217, 5.217, 0.0], [0.0, 0.0, 28.243]], "elements": ["O", "O", "O", "O", "Ca", "Ca", "W", "W", "O", "O", "O", "O", "O", "O", "O", "O", "Ca", "Ca", "W", "W", "O", "O", "O", "O", "O", "O", "O", "O", "Ca", "Ca", "W", "W", "O", "O", "O", "O", "O", "O", "O", "O", "Ca", "Ca", "W", "W", "O", "O", "O", "O", "Ni", "Ni", "Ni", "Ni", "Ni", "Ni", "Ni", "Ni", "Ni", "Ni", "Ni", "Ni", "Ni", "Ni", "Ni", "Ni", "Ni", "Ni", "Ni", "Ni", "Ni", "Ni", "Ni", "Ni", "Ni", "Ni", "Ni", "Ni", "Ni", "Ni", "Ni", "Ni", "Ni", "Ni", "Ni", "Ni"], "positions_angstrom": [[-1.148, 6.101, 5.5], [4.069, 6.101, 5.5], [1.153, 4.341, 5.501], [-4.063, 4.341, 5.501], [2.61, 2.612, 6.505], [-2.606, 2.612, 6.505], [0.002, 0.004, 6.503], [0.002, 5.221, 6.503], [-0.913, 9.147, 7.402], [-0.913, 3.931, 7.402], [0.915, 1.295, 7.402], [0.915, 6.512, 7.402], [-1.743, 6.466, 8.287], [3.473, 6.466, 8.287], [1.745, 3.975, 8.285], [-3.472, 3.975, 8.285], [0.001, 2.611, 9.237], [0.001, 7.827, 9.237], [-2.607, 5.219, 9.245], [2.61, 5.219, 9.245], [3.867, 4.403, 10.221], [-1.349, 4.403, 10.221], [-3.867, 6.03, 10.221], [1.349, 6.03, 10.221], [1.318, 3.439, 11.097], [1.305, 8.656, 11.093], [-1.313, 7.0, 11.098], [-1.302, 1.784, 11.093], [0.005, 0.008, 12.136], [0.006, 5.223, 12.134], [2.614, 2.617, 12.019], [-2.603, 2.617, 12.001], [-3.392, 6.576, 13.002], [1.84, 6.575, 12.991], [3.404, 3.877, 13.0], [-1.827, 3.877, 12.988], [0.774, 3.904, 14.136], [0.749, 9.15, 14.188], [-0.757, 6.554, 14.139], [-0.731, 1.307, 14.194], [-2.61, 5.223, 14.778], [2.624, 5.236, 14.779], [0.039, 2.619, 15.153], [-0.02, 7.84, 15.153], [1.528, 1.763, 15.878], [1.5, 6.957, 15.819], [-1.503, 8.704, 15.879], [-1.473, 3.515, 15.817], [-2.597, 13.062, 17.29], [-0.854, 11.315, 17.637], [-4.336, 14.812, 17.639], [-4.361, 11.262, 17.435], [-2.582, 9.59, 17.568], [-6.038, 13.049, 17.529], [-0.834, 14.866, 17.434], [0.845, 13.08, 17.529], [-2.612, 16.539, 17.564], [-2.584, 14.793, 19.211], [-0.881, 13.078, 19.21], [0.882, 11.336, 19.264], [-4.312, 13.052, 19.211], [-2.608, 11.337, 19.211], [-0.857, 9.578, 19.265], [-6.075, 11.325, 19.225], [-4.335, 9.588, 19.225], [-2.596, 7.848, 19.262], [-2.596, 13.066, 20.981], [-0.857, 11.327, 20.981], [-4.335, 14.805, 20.981], [-4.335, 11.327, 20.981], [-2.596, 9.588, 20.981], [-6.074, 13.066, 20.981], [-0.857, 14.805, 20.981], [0.882, 13.066, 20.981], [-2.596, 16.543, 20.981], [-2.596, 14.805, 22.714], [-0.857, 13.066, 22.714], [0.882, 11.327, 22.714], [-4.335, 13.066, 22.714], [-2.596, 11.327, 22.714], [-0.857, 9.588, 22.714], [-6.074, 11.327, 22.714], [-4.335, 9.588, 22.714], [-2.596, 7.849, 22.714]]}, "run_times": ["search of a film's placings with PET-MAD (84 atoms): 91 s on 16 vCPUs (AMD EPYC).", "r²SCAN+rVV10 relaxation of a slab, 5 runs (36 to 84 atoms): 156 to 988 s each on 16 vCPUs (Intel Xeon).", "r²SCAN+rVV10 levels of a slab (84 atoms): 305 s on 16 vCPUs (AMD EPYC)."]}